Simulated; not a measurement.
{"formula": "Ga7AlAs8", "space_group": "F-43m", "property": "phonon-limited carrier mobility", "of": {"carriers": "holes"}, "method": {"name": "Iterated Boltzmann equation with all phonons and electron–phonon matrix elements in PBEsol at the structure given, dipoles and quadrupoles included, on bands that our own script fitted to HSE06's, with spin–orbit coupling in the bands but not in the permittivities", "program": "ABINIT 10.8.3, and our DFT code for HSE06's bands", "known_error": "It leaves out defects, dopants and two-phonon scattering, and in our tests on ten mobilities it gave 0.7 to 3.2 times the measured value, and typically 1.7 times."}, "notes": ["The mobility is the ordered model's. Order can split the bands' edges, and scattering by disorder is left out, so the disordered alloy's may be several times lower."], "values": {"drift_mobility_300K_cm2_per_V_s": 410, "weighted_mobility_300K_cm2_per_V_s": 210, "diffusion_coefficient_300K_cm2_per_s": 11, "momentum_relaxation_time_300K_fs": 96, "acoustic_branches_share_of_resistance_to_nearest_5_percent": 20, "conductivity_mass_300K_in_electron_masses": 0.41, "density_of_states_mass_of_all_valleys_300K_in_electron_masses": 0.64, "effective_density_of_states_300K_1e19_per_cm3": 1.3, "modelled_seebeck_coefficient_at_1e18_per_cm3_300K_microvolt_per_K": 390, "modelled_highest_power_factor_300K_microwatt_per_cm_K2": 23, "electronic_permittivity": 10.9, "static_permittivity": 12.9, "highest_phonon_energy_meV": 45}, "structure": {"cell": {"a": 11.337}, "sites": [["Ga", "4a", 0, 0, 0], ["Ga", "24g", 0.0002, 0.25, 0.25], ["Al", "4b", 0.5, 0.5, 0.5], ["As", "16e", 0.3751, 0.3751, 0.3751], ["As", "16e", 0.875, 0.875, 0.875]], "relaxed_in": "r²SCAN", "starting_structure": "an ordered model of a disordered alloy, made by putting other elements into a structure from the Materials Project or the Crystallography Open Database and relaxing it with the learned potential PET-OMat"}, "ground_state": {"method": "r²SCAN", "program": "our DFT code", "energy_above_hull_meV_per_atom": 1, "magnetic_order": "none"}, "notes_on_the_results": {"notes": ["The holes lie in one valley at Γ. The band nearest the gap holds 95% of the holes, and the next bands hold the rest.", "The permittivities are PBEsol's, with its gap widened by 0.94 eV, as much as HSE06 widens it between PBEsol's edges. 1/ε∞ − 1/ε₀, together with the polar phonons' energy, sets how strongly those of long wavelength scatter. At shorter wavelengths the scattering keeps more of PBEsol's own screening.", "The Seebeck coefficient and the power factor are from a model with these carriers alone, in which the conductivity is a power of the energy, fitted to the Boltzmann equation's solution. The power factor is the highest within the doping that the model covers, at about 10¹⁹ per cm³. The model leaves out scattering by dopants, screening by their carriers, and phonon drag. In our tests on 19 samples of seven crystals, within the doping that it covers, the model gave 0.3 to 1.4 times the measured Seebeck coefficients, and typically 0.8 times. It gave 1.2 to 6 times four measured power factors. With a third as many wavevectors the power factor is 14% higher. On that mesh the mobility changes the other way, so the difference comes from the model's fitted exponent or the density-of-states mass.", "With PBEsol's own bands (conductivity mass 0.5 mₑ) and electronic permittivity (13.8), the mobility would be about the same. With a third as many wavevectors for the carriers, the mobility is 9% lower, so a finer mesh would probably raise it further.", "The remaining notes are on the crystal's structure and ground state.", "At its size, the gap in r²SCAN is typically 20 to 40% too narrow, by our tests, and can be under half the real one."]}, "run_times": {"this_property": ["ABINIT, PBEsol search for band valleys with its ground state (16 atoms, bands with spin–orbit coupling): 2.8 h on 32 vCPUs (AMD EPYC).", "ABINIT, PBEsol DFPT electron–phonon coupling with its ground state and iterative Boltzmann mobilities (16 atoms, 2×2×2 q-mesh, k-meshes up to 36×36×36 near the band edge, bands with spin–orbit coupling): 12 h on 60 vCPUs (Intel Xeon)."]}}